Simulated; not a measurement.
{"formula": "V3Ga", "space_group": "Cmcm", "property": "magnetic moments under pressure", "method": {"name": "r²SCAN, from cells of slightly less and more volume with the shape and atoms relaxed, at 0 K", "program": "dft", "known_error": "In our tests of r²SCAN on three strongly magnetic metals, the net moment's fall with pressure was within 12% of the measured one in two of them, but three times too small in YFe₂, and in 29 crystals whose d ln m/d ln V was 1 or more, another meta-GGA found no magnetic order in half, and typically differed by a factor of two in the rest."}, "notes": ["The remaining notes are on the crystal's structure and ground state.", "r²SCAN can give a metal moments that are too large, or that the real one lacks, and can choose the wrong order."], "caution": "The crystal's structure or ground state is in some doubt; see the notes after the results.", "values": {"log_moment_slope_with_log_volume": 6.06, "hydrostatic_bulk_modulus_GPa": 158}, "structure": {"cell": {"a": 5.756, "b": 8.804, "c": 4.288}, "sites": [["V", "4c", 0, 0.1321, 0.25], ["V", "8g", 0.2479, 0.3929, 0.25], ["Ga", "4c", 0, 0.6533, 0.25]], "relaxed_in": "r²SCAN", "starting_structure": "a calculated one from the Open Quantum Materials Database"}, "ground_state": {"method": "r²SCAN", "program": "dft", "energy_above_hull_meV_per_atom": 29, "magnetic_order": "antiferromagnetic"}, "notes_on_the_results": {"notes": ["With 2% less and more volume (steps of 0.02 in ln V), and the shape and atoms relaxed, in the same magnetic order, the pressure changes by +3.30 and −3.01 GPa, which is a bulk modulus of 158 GPa. Each 1% of volume changes a by 0.38%, b by 0.35% and c by 0.27%.", "The integral of the spin density's size, which is 0.50 μB per atom, changes by −12.48% when squeezed and by +11.78% when stretched, so d ln m/d ln V is 6.06.", "The remaining notes are on the crystal's structure and ground state.", "The crystal lies 29 meV per atom above another structure of this formula, one from our own calculations in space group Fm-3m."]}, "run_times": {"this_property": ["r²SCAN relaxation in a fixed cell, 6 runs (8 atoms, 768 k-points, spin-polarised): from 28 s (2 steps) to 50 s (5 steps) on 16 vCPUs, summing to 4.0 min."]}}